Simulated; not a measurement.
{"formula": "NiWO4", "space_group": "P2/c", "property": "the optical frequencies, with the atoms that move in each", "method": {"name": "lattice dynamics at Γ, starting from the crystal as relaxed in r²SCAN+rVV10", "program": "our DFT code", "run_in": "r²SCAN+rVV10", "as_run": ["Our DFT code calculated the vibrations at Γ from displacements in r²SCAN+rVV10, for the relaxed crystal, in its magnetic order."], "in_general": "The harmonic frequencies at the zone centre of the primitive cell are calculated in the ground state's own method and magnetic order, for a metal or an insulator. They leave out the longitudinal shift, anharmonicity and the rest of the zone, so they can't show that a crystal is stable. Against 15 or more crystals' measurements, r²SCAN's and HSE06's highest frequency was typically 2 or 3% off, more if soft. Our DFT code gives the force constants, or VASP the forces on displaced atoms, from which our own scripts take them. The scripts impose the crystal's symmetry and the acoustic sum rule, and find the modes."}, "notes": ["Our DFT code calculated the vibrations at Γ from displacements in r²SCAN+rVV10, for the relaxed crystal, in its magnetic order."], "structure": {"cell": {"a": 4.562, "b": 5.642, "c": 4.889, "beta": 89.73}, "sites": [["Ni", "2e", 0, 0.1566, 0.25], ["W", "2f", 0.5, 0.6804, 0.25], ["O", "4g", 0.2409, 0.1208, 0.5944], ["O", "4g", 0.2777, 0.3916, 0.0697]], "relaxed_in": "r²SCAN+rVV10", "starting_structure": "a measured one from the Crystallography Open Database"}, "values": {"lowest_optical_vibration_at_Γ_in_cm⁻¹": 100, "highest_vibration_at_Γ_without_the_longitudinal_shift_in_cm⁻¹": 878}, "notes_on_the_results": {"notes": ["Optical vibrations at Γ in cm⁻¹, each with the element that has the largest share of its kinetic energy: 100 (88% W), 151 (70% W), 179 (49% W), 187 (48% Ni), 205 (70% Ni), 223 (45% Ni), 223 (71% O), 233 (75% Ni), 237 (74% Ni), 263 (62% O), 278 (83% O), 302 (46% Ni), 318 (98% O), 320 (66% O), 333 (88% O), 335 (92% O), 352 (97% O), 376 (97% O), 393 (91% O), 426 (98% O), 453 (99% O), 464 (97% O), 509 (97% O), 510 (99% O), 553 (99% O), 554 (89% O), 668 (97% O), 676 (97% O), 700 (97% O), 738 (91% O), 772 (93% O), 852 (99% O), 878 (97% O). In a polar crystal these are the transverse frequencies.", "Each element's frequency in cm⁻¹, if one of its atoms moved in every primitive cell, all in step, with the other atoms held, as a root mean square over sites and directions: Ni 231, W 245 and O 521. The root mean square of all the frequencies at Γ, with the three acoustic ones as zero, is 447 cm⁻¹."]}, "run_times": {"this_calculation": ["Our DFT code, r²SCAN+rVV10 finite-difference Γ-point phonons with their ground state (24 atoms, 75 k-points, spin-polarised): 44 min on 16 vCPUs (AMD EPYC)."]}}